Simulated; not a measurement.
{"formula": "CaNiCu2", "space_group": "R3m", "property": "orbital make-up of the electronic states", "method": {"name": "r²SCAN, with Löwdin's projections of the states", "program": "our DFT code", "known_error": "In our tests on 61 crystals, our DFT code and VASP agreed within 0.05 eV on a centre and 1 point on a share nine times in ten, but another choice of orbitals often changes a share by 10 to 60% of itself, and typically moves a centre by 0.1 eV, or by 0.3 for an early metal's d and 0.7 for a metal's p."}, "notes": ["Our DFT code projects the states on free atoms' orbitals, made orthogonal by Löwdin's method, and our own script averages over energy, so counts and shares are approximate.", "A shell's centre is the mean energy of the middle 80% of its filled states, over all its element's atoms, and its marks are the means around their 10% and 90% points. Its count includes its share of the bonds, so a formally empty shell has one too.", "Energies are from the Fermi level, and states are counted down to −12 eV. A shell may have gaps between its marks, so its centre is a mean and needn't be a level. Weight in a distant band can pull a mark far out, and the centre too.", "Densities of states are of both spins, and are converged to about 5%, except beside narrow peaks and in dips. Those at the Fermi level are averaged over about 0.1 eV, so beside a steep edge they take in its tail.", "The empty d shell of Ca is projected on for the shares, and not for the counts.", "The d shell of Ca is wide enough to take in part of the neighbours' states, so its weight at the Fermi level can be too high."], "caution": "Some of these results are doubtful; see the notes after them.", "values": {"filled_shells": {"Ni 3d": {"electrons_per_atom": 9.1, "centre_eV": -1.49, "lower_mark_eV": -3.3, "upper_mark_eV": -0.7}, "Cu 3d": {"electrons_per_atom": 9.8, "centre_eV": -3.14, "lower_mark_eV": -4.2, "upper_mark_eV": -1.9}}, "states_at_the_fermi_level_per_eV_per_atom": 0.44, "mean_states_per_eV_per_atom_in_ranges_from_the_fermi_level": {"−1.5 to 0 eV": 1.32, "−0.3 to 0 eV": 0.41, "0 to 0.3 eV": 0.49, "0 to 1.5 eV": 0.48}, "shares_at_the_fermi_level_percent": {"Ni 3d": 33, "Ca 3d": 14, "Cu 3d": 13, "the rest": 41}, "states_at_the_fermi_level_per_eV_per_atom_of_its_element": {"Ca 3d": 0.25, "Ni 3d": 0.57, "Cu 3d": 0.11}}, "structure": {"cell": {"a": 4.088, "c": 14.466}, "sites": [["Ca", "3a", 0, 0, 0], ["Ni", "3a", 0, 0, 0.1888], ["Cu", "3a", 0, 0, 0.5047], ["Cu", "3a", 0, 0, 0.8091]], "relaxed_in": "r²SCAN", "starting_structure": "a calculated one from the Alexandria database"}, "ground_state": {"method": "r²SCAN", "program": "our DFT code", "energy_above_hull_meV_per_atom": 54, "magnetic_order": "none"}, "notes_on_the_results": {"notes": ["Within 1.5 eV of the Fermi level the density of states, per eV and atom and averaged over about 0.1 eV, is highest (2.91) at −1.40 eV. It stays above half of that from −1.63 to −0.88 eV, which reaches beyond those 1.5 eV. Within 1.5 eV of the Fermi level it is lowest (0.39) at −0.10 eV.", "The rest of the states lies in shells that aren't named, such as most elements' outer s, or in no orbital, as between the atoms. At the Fermi level it is so large that the named shells are a poor description. Most metals' empty p shells aren't projected on, so their neighbours' counts and shares take in part of that weight.", "The remaining notes are on the crystal's structure and ground state.", "Another structure of this formula, one from OQMD in space group R-3m, lies 37 meV per atom below the crystal."]}, "run_times": {"this_property": ["Our DFT code, r²SCAN single point with density of states, 2 runs (4 atoms, 10×10×10 k-mesh, 19×19×19 k-mesh for the density of states): 2.4 min each on 4 vCPUs (Intel Xeon).", "Of these, the runs added for the analysis of the shells (methods run: r²SCAN) used 9.7 vCPU-minutes.", "Of these, the runs added for the analysis of the Fermi level (methods run: r²SCAN) used 9.7 vCPU-minutes.", "A calculation may also rest on runs that weren't added for it."]}}